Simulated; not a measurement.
{"formula": "GeSbTe3", "space_group": "R3m", "property": "electron–phonon coupling and superconductivity", "method": {"name": "Harmonic phonons and their coupling to the electrons by linear response in r²SCAN, without spin–orbit coupling, and then the isotropic Eliashberg equations, with an assumed μ* of 0.13, the conventional value (arXiv:cond-mat/9604124), which we take at the phonons' root mean square energy", "program": "dft", "known_error": "In our tests on 39 superconductors it gave 0.3 to 5.5 times the measured transition temperature, and typically 1.3 times, on 20 its λ was typically 1.5 times the value inferred from experiment, and a few metals that hardly superconduct, or don't, got transitions of up to 12 K."}, "notes": ["The mesh of phonons stands for a supercell 16 Å wide. The electrons' smearing of 0.4 eV, with which the phonons were calculated, can hide a weak charge-density wave. For the sums over the Fermi surface, the phonons and their coupling were interpolated onto a much denser mesh.", "Our own script gets the gap at 0 K, which is Δ and not 2Δ, from the isotropic transition by Mitrović's fit, the coherence length from that gap, and the penetration depth from λ and the plasma energy, as means over directions for a crystal without defects."], "caution": "Some of these results are doubtful; see the notes after them.", "values": {"electron_phonon_coupling_lambda": 0.55, "lambda_by_the_element_that_moves": {"Ge": 0.09, "Sb": 0.11, "Te": 0.34}, "three_lowest_branches_share_of_lambda_percent": 43, "most_strongly_coupled_share_of_the_zone_that_gives_half_of_lambda_percent": 38, "superconducting_temperature_K": 0.74, "superconducting_temperature_at_other_mu_star_K": {"0.10": 1.2, "0.16": 0.42}, "superconducting_temperature_anisotropic_K": 0.82, "superconducting_temperature_by_mcmillans_formula_K": 0.88, "superconducting_temperature_by_allen_and_dynes_formula_K": 0.91, "superconducting_gap_meV": 0.11, "london_penetration_depth_nm": 68, "coherence_length_nm": 680, "sommerfeld_coefficient_with_phonon_enhancement_mJ_per_K2_per_mol_of_formula_units": 8.7, "states_of_both_spins_at_fermi_level_per_eV_per_atom": 0.48, "plasma_energy_eV": 3.6, "root_mean_square_fermi_speed_1e6_m_per_s": 0.57, "coupling_weighted_logarithmic_mean_phonon_energy_meV": 6.9, "coupling_weighted_root_mean_square_phonon_energy_meV": 9.4, "lambda_times_mean_square_phonon_energy_meV2": 48, "phonon_energy_below_which_half_of_lambda_lies_meV": 7.3, "highest_phonon_energy_meV": 24}, "structure": {"cell": {"a": 4.106, "c": 30.9}, "sites": [["Ge", "3a", 0, 0, 0], ["Sb", "3a", 0, 0, 0.2049], ["Te", "3a", 0, 0, 0.3815], ["Te", "3a", 0, 0, 0.6012], ["Te", "3a", 0, 0, 0.8127]], "relaxed_in": "r²SCAN+rVV10", "starting_structure": "a calculated one from the Materials Project"}, "ground_state": {"method": "r²SCAN+rVV10", "program": "dft", "energy_above_hull_meV_per_atom": 44, "magnetic_order": "none"}, "notes_on_the_results": {"notes": ["The values aren't for the structure given, but for the one to which it relaxes again in r²SCAN without dispersion forces, where its volume is 3.6% larger and its cell's proportions change by 2%.", "The anisotropic transition temperature is from equations that let the gap vary over the Fermi surface, and follow the density of states away from the Fermi level. At a quarter of that temperature, the middle 90% of the states at the Fermi level have gaps of 0.091 to 0.155 meV, a spread of 53% of their mean. With a transition under 1 K, that spread is unsure, and isn't among the values.", "With an eighth of the points on the mesh for the Fermi surface, λ comes out 1% lower, and the transition within 0.1 K. The full mesh's density of states is within 3% of the converged one. There were 2 runs, in which the phonons' mesh, the k-points and the Fermi surface's mesh stood for supercells of the following widths. At 14, 28 and 85 Å, the softest phonons depended much on their interpolation, and λ was 0.55. The run at 16, 32 and 96 Å gave this result. At q = (0, 0, 1.5) and q = (0.5, 0, 0.5) in the reciprocal axes of the cell that is given, where a distortion would double the primitive cell, the phonons are merely interpolated, so an instability there could be missed. Plainly interpolated, some phonons would be imaginary, and only their correction on a finer mesh of k-points makes them real, so λ is rougher than usual.", "The remaining notes are on the crystal's structure and ground state.", "The crystal lies 44 meV per atom above another structure of this formula, one built by analogy with a form of SbSiTe₃, in space group R-3."]}, "run_times": {"this_property": ["r²SCAN single point (5 atoms, 100 k-points): 5 s on 4 vCPUs (Intel Xeon 6975P-C).", "r²SCAN relaxation, 2 runs (5 atoms): 28 s (722 k-points, 5 steps) and 55 s (338 k-points, 7 steps) on 4 vCPUs (Intel Xeon).", "r²SCAN DFPT electron–phonon coupling with its ground state, Boltzmann resistivity and Eliashberg equations (5 atoms, 128 k-points, 16-point q-mesh, 3,456-point fine k- and q-mesh): 9.0 min on 16 vCPUs (Intel Xeon).", "r²SCAN DFPT electron–phonon coupling with its ground state, Boltzmann resistivity and Eliashberg equations (5 atoms, 200 k-points, 25-point q-mesh, 5,400-point fine k- and q-mesh): 32 min on 60 vCPUs (Intel Xeon).", "Together these used 34 vCPU-hours."]}}